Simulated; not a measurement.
{"formula": "CsCuMnBr6", "space_group": "P1", "property": "electric field gradients and quadrupole couplings", "method": {"name": "r²SCAN+U+rVV10 (U = 3 eV on Cu and 1.7 eV on Mn)", "program": "dft", "known_error": "In our tests on 74 crystals, none a known magnet or with a U, 83 quadrupole couplings lay typically 10% from the measured ones, but small ones can be far off, and in four salts with nearly degenerate d orbitals Fe's Mössbauer splittings were mostly 1.6 to 3 times too large."}, "notes": ["The gradients are for atoms at rest. Vzz is the tensor's principal value of largest size. A coupling is the size of eQVzz/h, for the isotope's tabulated quadrupole moment Q (Stone, IAEA, INDC(NDS)-0833, 2021). A site's number counts its element's sites in the structure's order.", "The gradients are those of the magnetic state, whose order, uneven filling of the orbitals or slight distortion can give a site a gradient or an asymmetry that the structure's symmetry forbids. Where it makes a site's atoms differ, the largest is given. An NQR line leaves out the hyperfine field of that order, which would split it.", "The remaining notes are on the crystal's structure and ground state.", "In our tests on five chlorides and bromides, the gap in r²SCAN with a U was up to 1.5 eV too narrow.", "r²SCAN+U+rVV10 can choose the wrong magnetic order, or give one to a crystal that really has none.", "Where Cu is beyond divalent, the gap and the moments can be false: r²SCAN with a U gave both to LaCuO₃, whose films are paramagnetic metals (Wang et al., arXiv:2504.07369, 2025)."], "caution": "The crystal's structure or ground state is in some doubt; see the notes after the results.", "values": {"sites": {"Cs": {"Vzz_1e21_V_per_m2": 4.02, "asymmetry": 0.5, "isotope": "133Cs", "quadrupole_coupling_size_MHz": 0.333, "highest_NQR_line_MHz": 0.07}, "Cu": {"Vzz_1e21_V_per_m2": -11.3, "asymmetry": 0.39, "Vzz_axis": "towards a neighbouring Br", "isotope": "63Cu", "quadrupole_coupling_size_MHz": 60.3, "highest_NQR_line_MHz": 30.9}, "Mn": {"Vzz_1e21_V_per_m2": -0.47, "asymmetry": 0.52, "isotope": "55Mn", "quadrupole_coupling_size_MHz": 3.77, "highest_NQR_line_MHz": 1.08}, "Br1": {"Vzz_1e21_V_per_m2": 25.6, "asymmetry": 0.58, "isotope": "79Br", "quadrupole_coupling_size_MHz": 191, "highest_NQR_line_MHz": 101}, "Br2": {"Vzz_1e21_V_per_m2": -30.1, "asymmetry": 0.3, "isotope": "79Br", "quadrupole_coupling_size_MHz": 225, "highest_NQR_line_MHz": 114}, "Br3": {"Vzz_1e21_V_per_m2": 41.1, "asymmetry": 0.12, "isotope": "79Br", "quadrupole_coupling_size_MHz": 307, "highest_NQR_line_MHz": 154}, "Br4": {"Vzz_1e21_V_per_m2": 38.1, "asymmetry": 0.26, "isotope": "79Br", "quadrupole_coupling_size_MHz": 284, "highest_NQR_line_MHz": 144}, "Br5": {"Vzz_1e21_V_per_m2": 28.0, "asymmetry": 0.5, "isotope": "79Br", "quadrupole_coupling_size_MHz": 209, "highest_NQR_line_MHz": 109}, "Br6": {"Vzz_1e21_V_per_m2": -28.5, "asymmetry": 0.71, "isotope": "79Br", "quadrupole_coupling_size_MHz": 213, "highest_NQR_line_MHz": 115}}}, "structure": {"cell": {"a": 6.415, "b": 6.699, "c": 6.641, "alpha": 94.02, "beta": 102.01, "gamma": 103.96}, "sites": [["Cs", "1a", 0, 0, 0], ["Cu", "1a", 0.8713, 0.4346, 0.2764], ["Mn", "1a", 0.4636, 0.5355, 0.5451], ["Br", "1a", 0.2106, 0.5817, 0.1775], ["Br", "1a", 0.5462, 0.2231, 0.3728], ["Br", "1a", 0.4154, 0.8343, 0.7412], ["Br", "1a", 0.6645, 0.4056, -0.0836], ["Br", "1a", 0.8011, 0.7561, 0.4684], ["Br", "1a", 1.1028, 0.3112, 0.5755]], "relaxed_in": "r²SCAN+U+rVV10 (U = 3 eV on Cu and 1.7 eV on Mn)", "starting_structure": "a calculated one from the Alexandria database"}, "ground_state": {"method": "r²SCAN+U+rVV10", "program": "dft", "energy_above_hull_meV_per_atom": 77, "magnetic_order": "ferrimagnetic", "kind_of_order_is_decided_in_this_method": false}, "notes_on_the_results": {"notes": ["By Löwdin's projections, Cu's d orbitals hold 9.56 electrons, and dxy + dx²−y² − (dxz + dyz)/2 − dz² is −0.38, with z along the axis of Vzz. These counts move charge from anions to cations, so they compare only between sites with like neighbours, and to about 0.03 electron. A positive imbalance makes Vzz more positive, but uneven p orbitals, which aren't counted, often outweigh it.", "The remaining notes are on the crystal's structure and ground state.", "The crystal's relaxation moved far from the starting structure.", "The magnetic order is undecided, since the lowest states are too close to rank with confidence.", "The gap depends on the order: in r²SCAN+U+rVV10 and on the same k-points, another state, with opposed spins and no net moment, has a gap that is 0.13 eV wider.", "The electrons with a U may settle in several states, and this is the lowest that a search found in this cell."]}, "run_times": {"this_property": ["r²SCAN+U+rVV10 single point with electric field gradients (9 atoms, 144 k-points, spin-polarised): 67 s on 16 vCPUs (Intel Xeon).", "r²SCAN+U+rVV10 single point (9 atoms, 144 k-points, spin-polarised): 64 s on 16 vCPUs (AMD EPYC).", "Together these used 35 vCPU-minutes."]}}